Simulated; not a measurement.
{"formula": "Ca4ScNb3N8", "space_group": "R-3m", "property": "electric field gradients and quadrupole couplings", "method": {"name": "r²SCAN", "program": "dft", "known_error": "In our tests on 74 crystals, 83 quadrupole couplings of various elements lay typically 10% from the measured ones, and within 25% four times in five, though small ones can be far off."}, "notes": ["The gradients are for atoms at rest. Vzz is the tensor's principal value of largest size. A coupling is the size of eQVzz/h, for the isotope's tabulated quadrupole moment Q (Stone, IAEA, INDC(NDS)-0833, 2021). A site's number counts its element's sites in the structure's order."], "caution": "Some of these results are doubtful; see the notes after them.", "structure": {"cell": {"a": 6.398, "c": 16.588}, "sites": [["Ca", "3a", 0, 0, 0], ["Ca", "9e", 0.5, 0, 0], ["Sc", "3b", 0, 0, 0.5], ["Nb", "9d", 0.5, 0, 0.5], ["N", "6c", 0, 0, 0.2383], ["N", "18h", 0.1617, 0.8383, 0.0962]], "relaxed_in": "r²SCAN", "starting_structure": "a calculated one from the Alexandria database"}, "values": {"sites": {"Ca1": {"Vzz_1e21_V_per_m2": -2.96, "asymmetry": 0.0, "isotope": "43Ca", "quadrupole_coupling_size_MHz": 2.92, "highest_NQR_line_MHz": 0.626}, "Ca2": {"Vzz_1e21_V_per_m2": -2.61, "asymmetry": 0.04, "isotope": "43Ca", "quadrupole_coupling_size_MHz": 2.57, "highest_NQR_line_MHz": 0.552}, "Sc": {"Vzz_1e21_V_per_m2": 0.57, "asymmetry": 0.0, "isotope": "45Sc", "quadrupole_coupling_size_MHz": 3.04, "highest_NQR_line_MHz": 0.652}, "Nb": {"Vzz_1e21_V_per_m2": 3.2, "asymmetry": 0.04, "Vzz_axis": "at 77° to its shortest bond (to N)", "isotope": "93Nb", "quadrupole_coupling_size_MHz": 24.8, "highest_NQR_line_MHz": 4.13}, "N1": {"Vzz_1e21_V_per_m2": -0.43, "asymmetry": 0.0, "isotope": "14N", "quadrupole_coupling_size_MHz": 0.212, "highest_NQR_line_MHz": 0.159}, "N2": {"Vzz_1e21_V_per_m2": -0.36, "asymmetry": 0.96, "isotope": "14N", "quadrupole_coupling_size_MHz": 0.178, "highest_NQR_line_MHz": 0.176}}}, "ground_state": {"method": "r²SCAN", "program": "dft", "energy_above_hull_meV_per_atom": 39, "magnetic_order": "none"}, "notes_on_the_results": {"notes": ["Among the atoms of Nb, Vzz lies along 3 different directions.", "By Löwdin's projections, Nb's d orbitals hold 3.52 electrons, and dxy + dx²−y² − (dxz + dyz)/2 − dz² is +0.02, with z along the axis of Vzz. These counts move charge from anions to cations, so they compare only between sites with like neighbours, and to about 0.03 electron. A positive imbalance makes Vzz more positive, but uneven p orbitals, which aren't counted, often outweigh it.", "At Ca1, Ca2, Sc, N1 and N2, a coarser mesh of k-points may change the gradient by up to a quarter, or by 0.04 × 10²¹ V/m² where it is small.", "Where the asymmetry is near 1, Vzz's sign and axis say little."]}, "run_times": {"this_property": ["r²SCAN single point with electric field gradients (16 atoms, 1,024 k-points): 12 s on 16 vCPUs (AMD EPYC).", "r²SCAN single point with electric field gradients (16 atoms, 448 k-points): 16 s on 4 vCPUs (AMD EPYC).", "r²SCAN single point (16 atoms, 11×11×11 k-mesh): 17 s on 16 vCPUs (AMD EPYC).", "Together these used 8.8 vCPU-minutes."]}}